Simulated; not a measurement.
{"formula": "HoHO", "space_group": "F-43m", "property": "Bader charges", "method": {"name": "r²SCAN, with Bader's analysis of the density", "program": "our DFT code", "known_error": "In our tests on ten compounds of lanthanides with 4f in the core, our DFT code's charge on the lanthanide was 0.03 to 0.08 e higher than VASP's, and no other element's differed by more."}, "notes": ["A Bader charge is not an oxidation state: in a salt it's usually smaller, and in an alloy it also counts how the atoms share the space.", "Our own script averages the atoms' charges, and gives any maximum of the density on a bond between two like atoms of a non-metal or metalloid to those atoms.", "The remaining notes are on the crystal's structure and ground state.", "Ho is calculated as trivalent, with its 4f electrons held in the core, so their moment and levels are left out. Its PAW file is pslibrary's, regenerated with an added f projector that was set by agreement with VASP.", "The gap in r²SCAN is usually too narrow, but the 4f levels that are left out, above all Pr's and Tb's, can really lie inside a wide gap, and make the real one narrower still."], "values": {"mean_charges_e": {"Ho": 2.1, "O": -1.42, "H": -0.69}, "mean_basin_volumes_Å3": {"Ho": 13.4, "O": 14.3, "H": 8.1}}, "structure": {"cell": {"a": 5.232}, "sites": [["Ho", "4a", 0, 0, 0], ["O", "4c", 0.25, 0.25, 0.25], ["H", "4d", 0.75, 0.75, 0.75]], "relaxed_in": "r²SCAN", "starting_structure": "a calculated one from the Open Quantum Materials Database"}, "ground_state": {"method": "r²SCAN", "program": "our DFT code", "energy_above_hull_meV_per_atom": 0, "magnetic_order_without_4f_moments": "none"}, "run_times": {"this_property": ["Our DFT code, r²SCAN single point with Bader charges (3 atoms, 1,024 k-points): 3 s on 4 vCPUs (AMD EPYC)."]}}